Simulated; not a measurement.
{"formula": "K2Ga4O7", "space_group": "P-31m", "property": "relaxed structure and formation energy", "method": {"name": "r²SCAN", "program": "dft", "known_error": "On oxides and halides in our tests, it missed measured formation enthalpies by 0.07 eV per atom and volumes by 1% on average. Its competing phases and elements may have used any of our builds. Put on one zero, their energies agreed within 0.13 meV per atom in nine of ten, but about one magnetic run in fifty ended in another state."}, "notes": ["A learned potential took the relaxation's first steps, and DFT finished it. No distortion of lower symmetry was looked for, except any that an order of spins or orbitals brings, so the crystal may be unstable against one.", "The hull is built from a list of measured and predicted phases of these elements, in the same method. Most of those were relaxed by a learned potential and then loosely by DFT, which in a few left the potential's cell as it was.", "A label such as Ga1 counts that element's sites, in the structure's order.", "The formation energy is relative to bcc K, α-Ga and O₂ molecules.", "Our list of phases has no other structure of this formula, so none was compared.", "The gap in r²SCAN is typically 20 to 30% too narrow, by our tests."], "values": {"formation_energy_eV_per_atom": -2.07, "energy_above_hull_meV_per_atom": 0, "cohesive_energy_eV_per_atom": 4.6, "band_gap_eV": 3.83, "gap_is_direct": false, "least_direct_gap_eV": 3.86, "density_g_per_cm3": 5.04, "volume_Å3_per_atom": 11.89, "magnetic_order": "none", "dimensions_of_bonding": 3, "is_polar": false, "nearest_neighbours_Å": {"Ga–O": 1.84, "K–O": 2.83}, "neighbours": {"K": "9 O (6 at 2.83 and 3 at 2.96 Å) and 3 K at 2.96 Å", "Ga1": "6 O at 2.00 Å [GaO₆ octahedron, angles 85 to 92°]", "Ga2": "4 O (1 at 1.84 and 3 at 1.86 Å) [GaO₄ tetrahedron, angles 104 to 114°]", "O1": "2 Ga at 1.84 Å (180° apart) and 6 K at 2.96 Å", "O2": "3 Ga (1 at 1.86 and 2 at 2.00 Å) and 2 K at 2.83 Å"}, "shortest_distances_of_other_pairs_Å": {"Ga–Ga": 2.96, "K–Ga": 3.4}, "lowest_mixture_of_other_formulas": [{"formula": "KGaO2", "space_group": "Pbca", "share_of_atoms": 0.554, "formation_energy_eV_per_atom": -2.046, "structure_is_from": "the Materials Project"}, {"formula": "KGa11O17", "space_group": "P6_3/mmc", "share_of_atoms": 0.446, "formation_energy_eV_per_atom": -2.089, "structure_is_by_analogy": true}], "energy_above_that_mixture_meV_per_atom": -4}, "structure": {"cell": {"a": 5.122, "c": 6.801}, "sites": [["K", "2c", "1/3", "2/3", 0], ["Ga", "2d", "1/3", "2/3", 0.5], ["Ga", "2e", 0, 0, 0.2709], ["O", "1a", 0, 0, 0], ["O", "6k", 0.352, 0, 0.337]], "relaxed_in": "r²SCAN", "before_relaxation": {"source": "a calculated one, made by putting other elements into a structure from the Materials Project or the Crystallography Open Database and relaxing it with the learned potential PET-OMat", "space_group": "P-31m", "cell": {"a": 5.207, "c": 6.887}, "sites": [["K", "2c", "1/3", "2/3", 0], ["Ga", "2d", "1/3", "2/3", 0.5], ["Ga", "2e", 0, 0, 0.2711], ["O", "1a", 0, 0, 0], ["O", "6k", 0.3519, 0, 0.3361]]}}, "notes_on_the_results": {"notes": ["Through its 6 O, Ga1 shares edges with 3 Ga, and corners with 6 Ga (Ga–O–Ga 120°). Through its 4 O, Ga2 shares corners with 7 Ga (Ga–O–Ga 120 to 180°). That count leaves out K.", "No moments survive from a start with parallel spins.", "The band gap is indirect, from a point near k = (0.2, −0.1, 0.05) to Γ. At their nearest, the two edges' k-points lie 0.26 Å⁻¹ apart. The least direct gap lies at Γ. Here k is in the reciprocal axes of the conventional cell."]}, "run_times": {"relaxation_and_ground_state": ["r²SCAN single point, 2 runs (13 atoms): 7 s (81 k-points, spin-polarised) and 8 s (294 k-points) on 4 vCPUs.", "r²SCAN relaxation (13 atoms, 81 k-points, 4 steps): 5 s on 4 vCPUs (Intel Xeon 6975P-C).", "r²SCAN single point with band energies, 3 runs (13 atoms, 81 k-points): from 4 s (bands at 12 k-points) to 6 s (bands at 15 k-points) on 4 vCPUs (Intel Xeon), summing to 16 s.", "Together these used 2.4 vCPU-minutes."]}}